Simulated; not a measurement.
{"formula": "Bi2CuInSe5", "space_group": "Cmc2_1", "property": "Bader charges", "method": {"name": "r²SCAN+rVV10, with Bader's analysis of the density", "program": "our DFT code", "known_error": "In our tests on over 100 crystals, our DFT code's and VASP's mean charges of an element differed by 0.01 e in the median, and by about 0.3 e at most, in perchlorates, where our DFT code's match a calculation with all the electrons."}, "notes": ["Sites are numbered by element in the order of the structure's list, and are given only where an element's atoms differ by 0.05 e or more.", "A Bader charge is not an oxidation state: in a salt it's usually smaller, and in an alloy it also counts how the atoms share the space.", "Our own script averages the atoms' charges, and gives any maximum of the density on a bond between two like atoms of a non-metal or metalloid to those atoms.", "The values leave out spin–orbit coupling.", "The remaining notes are on the crystal's structure and ground state.", "The ground state's band edges weren't searched for again with spin–orbit coupling, so its gap with that may be too wide. The ground state's two gaps alone don't show whether spin–orbit coupling has inverted the bands.", "r²SCAN+rVV10 puts Cu's and Ag's filled d levels too high, so such a compound's gap is typically 0.6 to 1.1 eV too narrow, and can close.", "With spin–orbit coupling a gap in r²SCAN+rVV10 is usually too narrow, unless the bands are inverted, so it needn't be nearer the real one than the gap without."], "values": {"mean_charges_e": {"Bi": 1.09, "Cu": 0.42, "In": 1.17, "Se": -0.75}, "charges_of_unlike_sites_e": {"Se1": -0.67, "Se2": -0.84, "Se3": -0.77, "Se4": -0.74, "Se5": -0.75}, "mean_basin_volumes_Å3": {"Bi": 25.2, "Cu": 14.2, "In": 17.7, "Se": 29.1}}, "structure": {"cell": {"a": 3.957, "b": 18.313, "c": 12.565}, "sites": [["Bi", "4a", 0, 0.0985, 0], ["Bi", "4a", 0, 0.106, 0.4041], ["Cu", "4a", 0, 0.4309, 0.1984], ["In", "4a", 0, 0.2224, 0.6492], ["Se", "4a", 0, 0.0398, 0.6006], ["Se", "4a", 0, 0.2843, 0.9881], ["Se", "4a", 0, 0.3111, 0.2813], ["Se", "4a", 0, 0.368, 0.6523], ["Se", "4a", 0, 0.4953, 0.3636]], "relaxed_in": "r²SCAN+rVV10", "starting_structure": "a calculated one from the Alexandria database"}, "ground_state": {"method": "r²SCAN+rVV10", "program": "our DFT code", "energy_above_hull_meV_per_atom": 69, "magnetic_order": "none"}, "run_times": {"this_property": ["Our DFT code, r²SCAN+rVV10 single point with Bader charges (18 atoms, 80 k-points): 57 s on 16 vCPUs (Intel Xeon)."]}}